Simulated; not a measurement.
{"formula": "Rb3Tl3CrBr8", "space_group": "C2/m", "property": "magnetic ground state among collinear orders", "method": {"name": "r²SCAN+U+rVV10 (U = 1 eV on Cr)", "program": "dft", "known_error": "On oxides and halides with a U in our tests, it told rightly whether a magnet has a net moment or is an antiferromagnet in 158 of 184, missed measured ordered moments by 0.3 μB on average, and gave an order to 10 of 11 that really have none. Its competing phases and elements may have used any of our builds. Put on one zero, their energies agreed within 0.13 meV per atom in nine of ten, but about one magnetic run in fifty ended in another state."}, "notes": ["The moments are spins alone, and a site's is that within a sphere whose radius is about 0.4 of its atom's shortest bond.", "The values with spin–orbit coupling rest on a further run, with no atom moved and the spins started along c. All the others leave it out.", "In our tests on five chlorides and bromides, the gap in r²SCAN with a U was up to 1.5 eV too narrow.", "With a U, an order of the d orbitals can distort a crystal far more than it really does."], "caution": "Some of these results are doubtful; see the notes after them.", "structure": {"cell": {"a": 15.996, "b": 9.461, "c": 9.274, "beta": 123.96}, "sites": [["Rb", "2a", 0, 0, 0], ["Rb", "4f", 0.25, 0.25, 0.5], ["Tl", "2d", 0, 0.5, 0.5], ["Tl", "4e", 0.25, 0.25, 0], ["Cr", "2b", 0, 0.5, 0], ["Br", "4i", 0.2528, 0, 0.2489], ["Br", "4i", 0.2701, 0, 0.7764], ["Br", "8j", 0.0018, 0.3058, 0.8034]], "relaxed_in": "r²SCAN+U+rVV10 (U = 1 eV on Cr)", "starting_structure": "a calculated one from the Alexandria database"}, "values": {"magnetic_order": "ferromagnetic", "kind_of_order_is_decided_in_this_method": false, "net_moment_μB_per_formula_unit": 4.0, "magnetisation_T": 0.08, "site_moments_μB": {"Cr": 3.62}, "with_spin_orbit": {"sizes_of_spin_moments_μB": {"Cr": 3.62}, "net_spin_moment_μB_per_formula_unit": 4.0}, "without_it_on_the_same_k_points": {"sizes_of_spin_moments_μB": {"Cr": 3.62}, "net_spin_moment_μB_per_formula_unit": 4.0}, "list_of_orders": [{"order": "spins opposed in all of the Cr–Cr pairs at 9.27 Å and none at 9.29 Å", "energy_meV_per_magnetic_atom": -0.1}, {"order": "spins opposed in all of the Cr–Cr pairs at 9.27 Å and half at 9.29 Å", "energy_meV_per_magnetic_atom": -0.1}, {"order": "spins opposed in all of the Cr–Cr pairs at 9.27 Å and all at 9.29 Å", "energy_meV_per_magnetic_atom": 0.0}, {"order": "parallel spins", "energy_meV_per_magnetic_atom": 0}]}, "ground_state": {"method": "r²SCAN+U+rVV10", "program": "dft", "energy_above_hull_meV_per_atom": 59}, "notes_on_the_results": {"notes": ["By their coarse meshes of k-points, the list's energies can be several meV off.", "The crystal's relaxation began in space group R-3m with 15 atoms in the primitive cell, and didn't keep that symmetry.", "The magnetic order is undecided, since the lowest states are too close to rank with confidence. One of them has opposed spins and no net moment, and the values are for another. The spins lie 9.3 Å or more apart and hardly couple, so they would be paramagnetic at all but the lowest temperatures.", "No state is clearly lower than this one, of those found from six collinear starts. The list's distances and energies, per Cr, are from rougher runs with fewer k-points, on the structure relaxed from parallel spins. With the full k-points, and relaxed only where that promised a gain, the best other state lies 0.1 meV per Cr lower. That is so slight that parallel spins are shown by convention. The gap depends on the order: in r²SCAN+U+rVV10 and on the same k-points, another state, with opposed spins and no net moment, has a gap that is 0.08 eV wider. The list leaves out further states, from +0.1 up.", "The electrons with a U may settle in several states, and this is the lowest that a search found in this cell. The orbitals with a U have less symmetry than the starting structure, and the atoms were free to follow. A run that starts from free atoms' orbitals, with high parallel spins, ends instead in a metal. That lies 13 meV per atom above the lowest state that a search of the orbitals finds, with both on a starting guess that a learned potential had relaxed and DFT hadn't."]}}